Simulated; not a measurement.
{"material": "amorphous Si₈₉Zr₁₁ oxynitride with 20% N", "nominal_atomic_percent": {"N": 12.9, "O": 51.61, "Si": 31.58, "Zr": 3.9}, "how_its_cells_were_made": "The learned potential PET-MAD-S 1.6 cooled 6 melts of about 99 atoms (starting temperature 4100 to 4400 K) at 90 to 97 K/ps, with its pressure corrected to DFT's, to 45% of their starting temperature, and then to 300 K in a few ps. VASP, in r²SCAN+rVV10 without spin, then relaxed each glass's atoms and volume at 0 K. Springs kept the hot anions from pairing. So fast a quench leaves more disorder than a real glass has, and the composition may really crystallise or unmix.", "cells": 6, "density": {"method": "The volume that VASP's r²SCAN+rVV10 gave after the learned potential's quench.", "known_error": "It was 4% from the measured density (root mean square) in 45 oxide glasses and dense films.", "g_per_cm3": 2.8}, "thermal_conductivity": {"method": "Calculated by the harmonic theory of Allen and Feldman, in r²SCAN+rVV10 without spin, by our plane-wave PAW DFT code. That relaxed each cell's atoms again at its volume, to 0.003 eV/Å, and found its force constants by perturbation theory, at 500 eV and Γ. They were interpolated to 4×4×4 wavevectors, with the long-ranged forces of the Born charges. A mode's diffusivity sums its couplings to the others by the heat flux, and we gave that sum's delta function a Gaussian's standard deviation of 1.5 to 1.6 meV, which is four spacings of the lower half of the modes. The modes have Bose–Einstein statistics, and the structure is frozen at every temperature. Anharmonicity, the long free paths of sound waves, any electrons' heat and a film's interfaces are left out.", "known_error": "It usually reads low, and it failed its check on films. For about 55 bulk oxide glasses at room temperature, it gave a median 0.8 of the measured value, and 0.65 to 1.1 for eight in ten. About a quarter of those were measured as diffusivities, which we multiplied by our own heat capacities. For 19 oxide and nitride films the median was 0.8 too, but that range was 0.5 to 1.6, and it predicted the changes between one laboratory's films no better than assuming none. In–Zn and In–Ga–Zn oxides read 0.45 to 0.75, and no oxide of Hf or Zr could be checked. Other temperatures are nearly unchecked, and the cold values can be much lower still, as Si₃N₄'s was at 100 K.", "numerical_tests": "In tests on three to fourteen oxide cells each, other k-points, a higher cutoff or HSE06 moved the value at 300 K by under 2%. Twice the atoms moved Al₂O₃'s by 2%, and SiO₂'s by −1 ± 8%. VASP's force constants, with our own sum, agreed within 3% in two cells.", "at_300_k_w_per_m_k": 0.888, "its_standard_error_over_the_cells": 0.02, "by_cell_at_300_k_w_per_m_k": {"1": 0.851, "2": 0.878, "3": 0.988, "4": 0.844, "5": 0.877, "6": 0.89}, "thermal_diffusivity_at_300_k_mm2_per_s": 0.478, "by_temperature_w_per_m_k": {"100 K": 0.415, "150 K": 0.593, "200 K": 0.721, "250 K": 0.816, "300 K": 0.888, "400 K": 0.988, "500 K": 1.05, "600 K": 1.09}}, "minimum_thermal_conductivity": {"method": "Cahill and Pohl's formula, for comparison, with the speeds of sound from Voigt's averages of VASP's r²SCAN+rVV10 elastic constants. For those a learned potential proposed how the ions follow a strain.", "known_error": "For about 75 oxides and nitrides, the value at 300 K was a median 1.0 times the measured one, and 0.7 to 1.6 for eight in ten. Such cells' Young's moduli average about a fifth under the measured ones, so the speeds are probably a tenth low.", "longitudinal_and_transverse_speeds_km_per_s": [6.46, 3.72], "at_300_k_w_per_m_k": 1.1, "at_high_temperature_w_per_m_k": 1.4}, "thermodynamics": {"method": "Our harmonic sums over the same r²SCAN+rVV10 modes of our DFT code, at constant volume.", "known_error": "They weren't checked against measurements. They leave out anharmonicity, expansion, the glass transition and the configurational entropy.", "heat_capacity_j_per_g_k": {"100 K": 0.224, "150 K": 0.362, "200 K": 0.48, "250 K": 0.58, "300 K": 0.664, "400 K": 0.791, "500 K": 0.876, "600 K": 0.933}, "vibrational_entropy_at_300_k_j_per_k_and_mole_of_atoms": 13.6, "zero_point_energy_mev_per_atom": 102.0}, "vibrations": {"method": "Our sums over the same harmonic r²SCAN+rVV10 modes and Allen–Feldman diffusivities of our DFT code, with the cells pooled. A participation ratio is 1 where all atoms share a mode's energy equally.", "known_error": "They weren't checked against measurements. In four cells of various glasses, VASP's wavenumbers agreed within about 5 cm⁻¹ (root mean square). So small a cell describes the lowest band poorly, and overstates a localised mode's participation ratio.", "columns": ["per cent of the modes", "their mean diffusivity in mm²/s", "per cent of the conductivity at 300 K", "their mean participation ratio at Γ", "per cent of the infrared intensity at Γ, by the Born charges of every cell"], "by_wavenumber_per_cm": {"0 to 100": [4.6, 0.939, 14.8, 0.37, 0.1], "100 to 200": [11.7, 0.681, 26.6, 0.43, 0.9], "200 to 300": [12.7, 0.547, 21.6, 0.46, 1.9], "300 to 400": [13.0, 0.424, 15.3, 0.47, 4.8], "400 to 500": [11.3, 0.341, 9.4, 0.45, 8.5], "500 to 600": [7.0, 0.253, 3.6, 0.35, 4.9], "600 to 700": [5.8, 0.28, 2.7, 0.31, 4.9], "700 to 800": [7.3, 0.254, 2.4, 0.28, 6.9], "800 to 900": [6.4, 0.174, 1.2, 0.22, 13.7], "900 to 1000": [6.0, 0.151, 0.7, 0.15, 22.2], "1000 to 1100": [7.4, 0.225, 1.0, 0.2, 19.7], "1100 to 1200": [5.0, 0.27, 0.6, 0.15, 8.5], "1200 to 1300": [1.6, 0.19, 0.1, 0.07, 2.5], "1300 to 1400": [0.2, 0.023, 0.0, 0.02, 0.5]}}, "dielectric_response": {"method": "Perturbation theory in r²SCAN+rVV10 by our DFT code, on a shifted 2×2×2 mesh, with the ions' part from the harmonic modes at Γ. One soft mode can dominate that part in a cell, so these are medians over every cell.", "known_error": "These weren't themselves checked against measurements. In 356 oxide cells both constants were a median 2% above those of a method in VASP, whose static constant erred by about 25% against measured oxides. That one was 1.6 to 1.8 times too high for five of nine films with much La or Zr, and only 0.4 to 0.6 of the four highest measured constants, those of Nb₂O₅, SrTa₂O₆, LaLuO₃ and a bismuth borate.", "electronic_dielectric_constant": 2.8, "static_dielectric_constant": 6.27, "mean_born_charges_e": {"N": -2.14, "O": -1.81, "Si": 3.28, "Zr": 4.39}}, "run_times": ["r²SCAN+rVV10 relaxation, perturbation theory with a field and Allen–Feldman sums in our DFT code, 6 runs (96 to 104 atoms): 342 to 462 s each on 16 vCPUs (AMD EPYC)."]}